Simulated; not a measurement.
{"material": "Rh(111) on PbWO₄(101) (scheelite structure)", "family": "metal films on oxides and halides", "design": {"metal": "Rh(111)", "substrate": "PbWO4(101)"}, "interface": "Rh(111) on PbWO₄(101) (scheelite structure)", "metal_structure": "fcc", "model": "A clean film on a clean face, at 0 K. It is strained to a common cell with at least six of its atoms to a layer, and never to a smaller one or a multiple of that, even where the two lattices match, so it usually meets the face at many different sites. The work of adhesion is the work to part them, or twice the metal's surface energy if that is less. The contact angle follows from it by the Young–Dupré equation.", "method": "r²SCAN+rVV10 with PAW at 450 eV, in the DFT code. The learned potential PET-MAD searched for the face's reconstruction and the film's placing, and DFT relaxed the lowest that it found, with the ceramic's lower half held and the film's outer layers rigid. There is no dipole correction. Each material's crystal and surface energy, and an insulator's band edges, were calculated once beforehand, and aren't among this design's timed runs.", "check_against_measurements": {"summary": "The work of adhesion was compared with published wetting, mostly read at second hand (Harding 1970, Ogino 1973, Li 1992, Gladkikh 2015, and others). Nearly all is of liquid drops, whose works were divided by 0.78, the median ratio of the liquids' measured tensions to the calculated surface energies. On 46 pairs, changes were 0.73 J/m² off, against 0.84 for predicting none, but changes of substrate alone were no better than predicting none, and Fe, Co and Ni on silica came out about 1 J/m² too low. So the least change is supported only for a change of metal. A single contact angle, fitted to all pairs, does better, at 0.60. Pairs that reacted in the laboratory were left out, though some are allowed here, such as Ti on MgO. The angle was not scored, and the height and the barrier are unchecked. Three pairs that were found later, on Y₂O₃ and BaTiO₃, were missed by 0.4 to 0.6 J/m², and leave those figures nearly as they are. Only 16 of the listed crystals were compared, so the rest are unchecked, as are films of Sb, Bi and compounds.", "properties": {"work of adhesion": {"bar": "missed, with an error in a change of 0.73 J/m² where at most 0.45 was allowed, and 73% of signs right where 80% were needed", "least_change_taken_as_resolved": "0.8 J/m²"}}, "failed": {"a work of adhesion's change between two substrates": "an error in a change of 0.68 J/m², against a bar of 0.45 and 0.60 for predicting no change"}}, "warnings": ["There is no Hubbard U, and no spin unless the metal is a magnet, so electrons that pass to the oxide's cations are poorly described.", "There is no spin–orbit coupling, which weakens the bonds of metallic bismuth, and lowers the conduction edge of a compound of lead or bismuth."], "work_of_adhesion_J_per_m2": 0.9, "work_to_part_J_per_m2": 0.9, "work_to_part_before_sides_relax_J_per_m2": 1.17, "work_to_part_by_PET_MAD_J_per_m2": 0.51, "given_back_as_sides_relax_J_per_m2": {"film": 0.04, "ceramic": 0.23}, "contact_angle_degrees": 132, "metal_surface_energy_J_per_m2": 2.67, "ceramic_surface_energy_mean_of_both_faces_J_per_m2": 0.5, "first_layer_above_highest_ceramic_atom_angstrom": 2.18, "first_layer_to_nearest_ceramic_atom": {"Rh–Pb": {"least_angstrom": 2.64, "mean_angstrom": 3.41, "film_atoms": 17, "film_atoms_near_the_least": 4, "near_means_within_angstrom": 0.35}, "Rh–O": {"least_angstrom": 2.11, "mean_angstrom": 3.01, "film_atoms": 17, "film_atoms_near_the_least": 4, "near_means_within_angstrom": 0.35}, "Rh–W": {"least_angstrom": 3.3, "mean_angstrom": 4.13, "film_atoms": 17, "film_atoms_near_the_least": 5, "near_means_within_angstrom": 0.35}}, "in_the_top_angstrom_of_a_cell_of_the_bare_face": "3 O and 1 Pb", "area_angstrom2": 107.3, "film_principal_strains": [0.0199, -0.0041], "angle_as_laid_between_film_shortest_in_plane_bond_and_face_shortest_repeat_degrees": 25.7, "k_mesh": [4, 2, 1], "electron_barrier_with_HSE06_edges_eV": 2.09, "ceramic_HSE06_gap_on_its_mesh_eV": 4.36, "barrier_range_over_the_middle_atoms_eV": 0.55, "barrier_definition": "The bulk's HSE06 conduction edge, lined up on the electrostatic potential at the slab's middle atoms, less the slab's r²SCAN+rVV10 Fermi level. The range is the span of those atoms' line-ups. That span is between single sites of a thin, relaxed slab, and isn't the mean's error. In 173 test designs the innermost atoms alone moved the mean by at most about 0.25 eV.", "bulk_HSE06_and_r2SCAN_edges_seconds_on_16_CPUs": 376, "crystals": ["PbWO₄ is indexed in I41/a, with a = 5.452 Å, c = 11.933 Å, as DFT relaxed it. It started from the Crystallography Open Database's entry 9009813, which PET-MAD relaxed first."], "structure_relaxed_by_PET_MAD": {"cell_angstrom": [[-5.011, 5.035, 0.0], [-11.289, -10.07, 0.0], [0.0, 0.0, 28.457]], "elements": ["Pb", "Pb", "Pb", "O", "O", "O", "O", "O", "O", "O", "O", "O", "W", "W", "W", "O", "O", "O", "O", "O", "O", "W", "W", "W", "O", "O", "O", "O", "O", "O", "O", "O", "O", "Pb", "Pb", "Pb", "Pb", "Pb", "Pb", "O", "O", "O", "O", "O", "O", "O", "O", "O", "W", "W", "W", "O", "O", "O", "O", "O", "O", "W", "W", "W", "O", "O", "O", "O", "O", "O", "O", "O", "O", "Pb", "Pb", "Pb", "Rh", "Rh", "Rh", "Rh", "Rh", "Rh", "Rh", "Rh", "Rh", "Rh", "Rh", "Rh", "Rh", "Rh", "Rh", "Rh", "Rh", "Rh", "Rh", "Rh", "Rh", "Rh", "Rh", "Rh", "Rh", "Rh", "Rh", "Rh", "Rh", "Rh", "Rh", "Rh", "Rh", "Rh", "Rh", "Rh", "Rh", "Rh", "Rh", "Rh", "Rh", "Rh", "Rh", "Rh", "Rh", "Rh", "Rh", "Rh", "Rh", "Rh", "Rh", "Rh", "Rh", "Rh", "Rh", "Rh", "Rh", "Rh", "Rh", "Rh", "Rh", "Rh", "Rh", "Rh", "Rh", "Rh", "Rh", "Rh"], "positions_angstrom": [[-8.578, -5.43, 5.634], [-15.682, -5.43, 5.634], [-6.486, -0.395, 5.634], [-8.982, -1.136, 5.5], [-11.074, -6.171, 5.5], [-1.878, -1.136, 5.5], [-11.712, -1.904, 6.036], [-13.804, -6.939, 6.036], [-4.608, -1.904, 6.036], [-13.634, -4.142, 6.412], [-4.438, 0.892, 6.412], [-6.531, -4.142, 6.412], [-10.054, -1.877, 6.676], [-12.147, -6.912, 6.676], [-2.95, -1.877, 6.676], [-9.478, -3.591, 6.914], [-11.57, -8.626, 6.914], [-7.385, 1.444, 6.914], [-9.138, -6.584, 7.589], [-4.953, 3.486, 7.589], [-7.046, -1.549, 7.589], [-13.568, -3.242, 7.921], [-4.372, 1.792, 7.921], [-6.465, -3.242, 7.921], [-9.942, -0.999, 8.24], [-12.035, -6.034, 8.24], [-2.839, -0.999, 8.24], [-11.941, -3.136, 8.644], [-2.745, 1.899, 8.644], [-4.838, -3.136, 8.644], [-14.589, -4.162, 9.067], [-5.393, 0.873, 9.067], [-7.486, -4.162, 9.067], [-10.022, -4.692, 9.182], [-0.826, 0.343, 9.182], [-7.93, 0.343, 9.182], [-11.427, -1.15, 10.399], [-13.492, -6.141, 10.355], [-4.269, -1.151, 10.338], [-8.942, -6.775, 10.496], [-4.77, 3.362, 10.492], [-6.816, -1.799, 10.637], [-9.535, -2.774, 10.934], [-11.608, -7.824, 10.883], [-7.43, 2.24, 10.948], [-11.494, -4.941, 11.455], [-2.337, 0.084, 11.476], [-9.244, -0.024, 11.588], [-9.988, -7.672, 11.629], [-5.779, 2.411, 11.619], [-7.932, -2.668, 11.72], [-14.347, -4.279, 11.999], [-5.115, 0.776, 11.934], [-7.363, -4.35, 12.022], [-12.1, -2.396, 12.666], [-2.751, 2.762, 12.566], [-5.037, -2.876, 13.122], [-11.475, -4.047, 13.0], [-2.207, 1.098, 12.944], [-9.309, 0.553, 13.275], [-7.905, -1.755, 13.259], [-10.0, -6.734, 13.136], [-5.784, 3.262, 13.175], [-9.835, -3.878, 13.653], [-11.822, -8.912, 13.523], [-7.749, 0.862, 14.154], [-12.467, -4.852, 14.268], [-3.216, 0.511, 14.307], [-5.373, -5.526, 14.272], [-8.089, -5.612, 13.993], [-15.14, -5.537, 13.945], [-5.776, -0.694, 13.911], [-10.244, -0.723, 16.364], [-12.798, 3.108, 16.463], [-10.38, 1.938, 16.485], [-12.526, -2.227, 16.479], [-15.078, 1.632, 16.434], [-12.662, 0.477, 16.527], [-14.803, -3.682, 16.494], [-12.371, -4.883, 16.366], [-14.965, -1.051, 16.496], [-17.086, -5.185, 16.505], [-14.651, -6.392, 16.508], [-17.217, -2.529, 16.471], [-19.366, -6.667, 16.498], [-16.943, -7.835, 16.478], [-19.522, -4.026, 16.375], [-19.209, -9.298, 16.342], [-21.802, -5.481, 16.557], [-11.09, 0.545, 18.629], [-8.676, -0.62, 18.566], [-11.261, 3.207, 18.639], [-13.393, -0.937, 18.632], [-10.933, -2.1, 18.58], [-13.547, 1.744, 18.632], [-15.679, -2.414, 18.64], [-13.231, -3.607, 18.614], [-15.838, 0.264, 18.595], [-17.98, -3.884, 18.611], [-15.532, -5.08, 18.633], [-18.088, -1.218, 18.605], [-20.237, -5.376, 18.642], [-17.805, -6.562, 18.632], [-15.371, -7.772, 18.594], [-20.096, -8.046, 18.601], [-17.693, -9.218, 18.625], [-11.975, 1.838, 20.77], [-9.542, 0.653, 20.77], [-7.11, -0.531, 20.77], [-14.262, 0.357, 20.77], [-11.829, -0.828, 20.77], [-9.397, -2.012, 20.77], [-16.549, -1.124, 20.77], [-14.116, -2.308, 20.77], [-11.684, -3.493, 20.77], [-18.836, -2.604, 20.77], [-16.403, -3.789, 20.77], [-13.97, -4.974, 20.77], [-21.123, -4.085, 20.77], [-18.69, -5.27, 20.77], [-16.257, -6.455, 20.77], [-20.977, -6.751, 20.77], [-18.544, -7.936, 20.77], [-10.256, -0.729, 22.957], [-12.835, 3.121, 22.957], [-10.402, 1.937, 22.957], [-12.543, -2.21, 22.957], [-15.122, 1.64, 22.957], [-12.689, 0.456, 22.957], [-14.83, -3.69, 22.957], [-12.397, -4.875, 22.957], [-14.976, -1.025, 22.957], [-17.117, -5.171, 22.957], [-14.684, -6.356, 22.957], [-17.262, -2.506, 22.957], [-19.404, -6.652, 22.957], [-16.971, -7.837, 22.957], [-19.549, -3.987, 22.957], [-19.258, -9.318, 22.957], [-21.836, -5.468, 22.957]]}, "structure_relaxed_by_DFT": {"cell_angstrom": [[-5.011, 5.035, 0.0], [-11.289, -10.07, 0.0], [0.0, 0.0, 28.457]], "elements": ["Pb", "Pb", "Pb", "O", "O", "O", "O", "O", "O", "O", "O", "O", "W", "W", "W", "O", "O", "O", "O", "O", "O", "W", "W", "W", "O", "O", "O", "O", "O", "O", "O", "O", "O", "Pb", "Pb", "Pb", "Pb", "Pb", "Pb", "O", "O", "O", "O", "O", "O", "O", "O", "O", "W", "W", "W", "O", "O", "O", "O", "O", "O", "W", "W", "W", "O", "O", "O", "O", "O", "O", "O", "O", "O", "Pb", "Pb", "Pb", "Rh", "Rh", "Rh", "Rh", "Rh", "Rh", "Rh", "Rh", "Rh", "Rh", "Rh", "Rh", "Rh", "Rh", "Rh", "Rh", "Rh", "Rh", "Rh", "Rh", "Rh", "Rh", "Rh", "Rh", "Rh", "Rh", "Rh", "Rh", "Rh", "Rh", "Rh", "Rh", "Rh", "Rh", "Rh", "Rh", "Rh", "Rh", "Rh", "Rh", "Rh", "Rh", "Rh", "Rh", "Rh", "Rh", "Rh", "Rh", "Rh", "Rh", "Rh", "Rh", "Rh", "Rh", "Rh", "Rh", "Rh", "Rh", "Rh", "Rh", "Rh", "Rh", "Rh", "Rh", "Rh", "Rh", "Rh", "Rh"], "positions_angstrom": [[-8.578, -5.43, 5.634], [-15.682, -5.43, 5.634], [-6.486, -0.395, 5.634], [-8.982, -1.136, 5.5], [-11.074, -6.171, 5.5], [-1.878, -1.136, 5.5], [-11.712, -1.904, 6.036], [-13.804, -6.939, 6.036], [-4.608, -1.904, 6.036], [-13.634, -4.142, 6.412], [-4.438, 0.892, 6.412], [-6.531, -4.142, 6.412], [-10.054, -1.877, 6.676], [-12.147, -6.912, 6.676], [-2.95, -1.877, 6.676], [-9.478, -3.591, 6.914], [-11.57, -8.626, 6.914], [-7.385, 1.444, 6.914], [-9.138, -6.584, 7.589], [-4.953, 3.486, 7.589], [-7.046, -1.549, 7.589], [-13.568, -3.242, 7.921], [-4.372, 1.792, 7.921], [-6.465, -3.242, 7.921], [-9.942, -0.999, 8.24], [-12.035, -6.034, 8.24], [-2.839, -0.999, 8.24], [-11.941, -3.136, 8.644], [-2.745, 1.899, 8.644], [-4.838, -3.136, 8.644], [-14.589, -4.162, 9.067], [-5.393, 0.873, 9.067], [-7.486, -4.162, 9.067], [-10.022, -4.692, 9.182], [-0.826, 0.343, 9.182], [-7.93, 0.343, 9.182], [-11.431, -1.141, 10.438], [-13.508, -6.13, 10.372], [-4.266, -1.137, 10.355], [-8.959, -6.752, 10.465], [-4.803, 3.41, 10.472], [-6.835, -1.789, 10.63], [-9.557, -2.792, 10.926], [-11.624, -7.804, 10.833], [-7.446, 2.239, 10.956], [-11.481, -4.959, 11.398], [-2.339, 0.094, 11.381], [-9.254, -0.054, 11.55], [-10.011, -7.646, 11.598], [-5.792, 2.461, 11.621], [-7.952, -2.663, 11.712], [-14.356, -4.247, 11.951], [-5.062, 0.854, 11.906], [-7.367, -4.334, 11.997], [-12.112, -2.423, 12.615], [-2.777, 2.772, 12.54], [-5.039, -3.014, 13.238], [-11.464, -4.066, 12.952], [-2.226, 1.1, 12.869], [-9.262, 0.442, 13.278], [-7.933, -1.754, 13.256], [-10.033, -6.706, 13.103], [-5.817, 3.318, 13.169], [-9.846, -3.868, 13.655], [-11.84, -8.875, 13.433], [-7.672, 0.813, 14.1], [-12.488, -4.875, 14.181], [-3.21, 0.455, 14.218], [-5.372, -5.646, 14.213], [-8.076, -5.658, 14.016], [-15.134, -5.471, 13.962], [-5.702, -0.72, 13.861], [-10.227, -0.737, 16.311], [-12.797, 3.093, 16.392], [-10.378, 1.935, 16.41], [-12.527, -2.236, 16.409], [-15.082, 1.61, 16.347], [-12.649, 0.477, 16.453], [-14.801, -3.701, 16.411], [-12.366, -4.896, 16.314], [-14.964, -1.069, 16.421], [-17.085, -5.191, 16.438], [-14.647, -6.411, 16.447], [-17.213, -2.537, 16.41], [-19.355, -6.673, 16.429], [-16.935, -7.847, 16.409], [-19.517, -4.036, 16.32], [-19.206, -9.312, 16.273], [-21.801, -5.492, 16.482], [-11.082, 0.537, 18.562], [-8.666, -0.627, 18.505], [-11.253, 3.199, 18.577], [-13.381, -0.941, 18.571], [-10.934, -2.114, 18.517], [-13.536, 1.735, 18.568], [-15.666, -2.425, 18.58], [-13.225, -3.609, 18.551], [-15.817, 0.257, 18.527], [-17.962, -3.898, 18.552], [-15.516, -5.084, 18.572], [-18.082, -1.228, 18.547], [-20.227, -5.386, 18.577], [-17.801, -6.57, 18.573], [-15.37, -7.773, 18.544], [-20.087, -8.053, 18.536], [-17.675, -9.224, 18.564], [-11.967, 1.833, 20.689], [-9.534, 0.648, 20.689], [-7.102, -0.537, 20.689], [-14.254, 0.352, 20.689], [-11.821, -0.833, 20.689], [-9.389, -2.018, 20.689], [-16.541, -1.129, 20.689], [-14.108, -2.314, 20.689], [-11.676, -3.498, 20.689], [-18.828, -2.61, 20.689], [-16.395, -3.795, 20.689], [-13.962, -4.979, 20.689], [-21.115, -4.091, 20.689], [-18.682, -5.275, 20.689], [-16.249, -6.46, 20.689], [-20.969, -6.756, 20.689], [-18.536, -7.941, 20.689], [-10.248, -0.734, 22.876], [-12.827, 3.116, 22.876], [-10.394, 1.931, 22.876], [-12.535, -2.215, 22.876], [-15.114, 1.635, 22.876], [-12.681, 0.45, 22.876], [-14.822, -3.696, 22.876], [-12.389, -4.881, 22.876], [-14.968, -1.03, 22.876], [-17.109, -5.177, 22.876], [-14.676, -6.361, 22.876], [-17.254, -2.511, 22.876], [-19.396, -6.658, 22.876], [-16.963, -7.842, 22.876], [-19.541, -3.992, 22.876], [-19.25, -9.323, 22.876], [-21.828, -5.473, 22.876]]}, "run_times": ["search of a film's placings with PET-MAD (140 atoms): 272 s on 16 vCPUs (AMD EPYC).", "r²SCAN+rVV10 relaxation of a slab, 5 runs (68 to 140 atoms): 48 to 600 s each on 16 vCPUs (AMD EPYC, Intel Xeon).", "r²SCAN+rVV10 levels of a slab (140 atoms): 155 s on 16 vCPUs (AMD EPYC)."]}